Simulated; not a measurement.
{"formula": "Tl2OsCl6", "space_group": "I4/mmm", "property": "refractive index and optical absorption", "method": {"name": "r²SCAN+rVV10 by independent particles, moved to HSE06's gap, without excitons, local fields, phonons or spin–orbit coupling", "program": "dft", "known_error": "In our test on PbTe, whose gap spin–orbit coupling nearly closes, this method falsely made it a solar cell of 28% efficiency."}, "notes": ["Spin–orbit coupling, which is left out, may change the gap and this spectrum.", "The onsets share the error of HSE06's gap. In our one test on a magnet of a 4d or 5d metal HSE06's gap was about 2 eV wider than the measured one, and in 44 magnetic insulators of 3d metals it missed by 0.7 eV on average.", "The remaining notes are on the crystal's structure and ground state.", "Without a U, the gap in r²SCAN+rVV10 of a compound with moments on an open d shell can be several times too narrow.", "With spin–orbit coupling a gap in r²SCAN+rVV10 is usually too narrow, so it needn't be nearer the real one than the gap without.", "The magnetic orders were compared without spin–orbit coupling, which is strong on Os, and can change which is lowest.", "r²SCAN+rVV10 can choose the wrong magnetic order, or give one to a crystal that really has none."], "caution": "Some of these results are doubtful; see the notes after them.", "structure": {"cell": {"a": 7.013, "c": 9.247}, "sites": [["Tl", "4d", 0, 0.5, 0.25], ["Os", "2a", 0, 0, 0], ["Cl", "4e", 0, 0, 0.2488], ["Cl", "8h", 0.2369, 0.2369, 0]], "relaxed_in": "r²SCAN+rVV10", "starting_structure": "a calculated one, made by putting other elements into a structure from the Materials Project or the Crystallography Open Database and relaxing it with the learned potential PET-OMat"}, "values": {"refractive_index_at_long_wavelengths": 2.18, "electronic_permittivity": 4.77, "refractive_index_at_589_nm": 2.35, "refractive_index_at_589_nm_by_polarisation": {"across c": 2.26, "along c": 2.51}, "birefringence_at_long_wavelengths": 0.099, "birefringence_at_589_nm": 0.259, "abbe_number": null, "onset_of_direct_absorption_at_1_per_μm_eV": 1.63, "onset_above_band_gap_eV": 0.18, "onset_of_direct_absorption_at_10_per_μm_eV": 2.63, "direct_absorption_at_589_nm_per_μm": 1.8, "efficiency_of_an_ideal_solar_cell_0.5_μm_thick_by_direct_absorption_percent": 14.4}, "ground_state": {"method": "r²SCAN+rVV10", "program": "dft", "energy_above_hull_meV_per_atom": 0, "magnetic_order": "antiferromagnetic", "kind_of_order_is_decided_in_this_method": false}, "notes_on_the_results": {"notes": ["Spin–orbit coupling takes much of r²SCAN+rVV10's gap, so this spectrum, which lacks it, may be far from the real one.", "Every transition is moved up by 1.11 eV, which makes the least direct gap 1.58 eV, as in HSE06. The band gap in HSE06 is 1.46 eV, and without phonons nothing is absorbed between the two.", "The transition across r²SCAN+rVV10's least direct gap is forbidden or nearly so: its Kane energy 2|p|²/m is under 0.01 eV. No transition at that point up to 3.0 eV higher has a mean Kane energy of 1 eV.", "The polarisations' onsets lie close together: their spread, from where one reaches 1 per μm to where all do, is 0.02 eV.", "Up to 9 eV, the mean ε₂, smoothed by 0.1 eV, has 6 peaks, of which the lowest in energy and the most prominent are 0.34 at 1.7 eV, 2.6 at 2.7 eV, 3.8 at 3.9 eV and 7.1 at 7.1 eV.", "Light of 589 nm lies above the direct gap, so the index there is the real part of a complex one, which we haven't tested and which can change fast with the wavelength. The mean index rises by 0.3770 from 656 to 486 nm, for an Abbe number of 3.6, which doesn't count, since the crystal absorbs at or near those wavelengths.", "Sunlight (AM1.5G) offers 30.6 mA/cm² above the band gap of 1.46 eV, of which a film 500 nm thick on a mirror, with no reflection at its front, absorbs 13.7 by direct transitions. With only the radiative loss of a perfect absorber with that gap, a film's efficiency would be 14.4%. That is as uncertain as the absorption near the edge.", "The shift exceeds the gap that it corrects, so the strength of the absorption near the edge is uncertain. Where that absorption is strong, the index is uncertain too, even at long wavelengths. In a magnet one shift for all transitions is crude, and those within an ion's own shell, which colour many such crystals, are missing. With Tl, spin–orbit coupling could lower the edge by anything from almost nothing to about 1.2 eV, and no value from this spectrum is corrected for that. If p, d or f levels of Tl and Os form a band edge, spin–orbit coupling mixes them, which can brighten a weak or forbidden transition, though not one that parity forbids.", "The remaining notes are on the crystal's structure and ground state.", "The crystal's relaxation began in space group Fm-3m with 9 atoms in the primitive cell, and didn't keep that symmetry.", "The magnetic order is undecided, since the states that were compared may fill their orbitals differently.", "Against the structure on which the magnetic orders were first compared, the lowest one's relaxation strains the crystal by up to 4.3% and shifts atoms by up to 0.08 Å."]}, "run_times": {"this_property": ["HSE06 single point with band energies (18 atoms, 3×3×3 k-mesh, bands at 8 k-points, spin-polarised): 32 s on 16 vCPUs (AMD EPYC).", "r²SCAN+rVV10 single point with independent-particle optics (18 atoms, 96 k-points, 48-point k-mesh for the optics, 177 bands, k·p interpolation between the k-points, spin-polarised): 42 s on 16 vCPUs (AMD EPYC).", "r²SCAN+rVV10 single point with independent-particle optics (18 atoms, 96 k-points, 1 k-point for the optics, 33 empty bands, spin-polarised): 20 s on 16 vCPUs (AMD EPYC).", "Together these used 25 vCPU-minutes."]}}